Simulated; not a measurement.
{"formula": "K4La3PuO8", "space_group": "R-3m", "property": "effective masses", "method": {"name": "r²SCAN without spin–orbit coupling or phonons, as the bare bands' conductivity masses, averaged over each edge's carriers at 300 K", "program": "The DFT code and BoltzTraP2 26.3.1"}, "notes": ["A carrier's mass is the harmonic mean over directions.", "The distance to the next band is the least at one k-point, among the states within 0.1 eV of the edge.", "The masses are averaged over magnetic domains.", "A density-of-states mass is that of one band with both spins which would hold as many carriers.", "The moments are held in their order, which a real crystal may have lost at 300 K. Another order, even of nearly the same energy, can halve or double a heavy mass.", "Values are capped at 50 mₑ. A heavier mass is only rough, and the interpolation's noise can make it far too light.", "The calculated cell is nearly 4 copies of a smaller one. That folds the bands, so the next band can be the same one, brought from another wavevector.", "In reality an actinide's 5f bands are much changed by spin–orbit coupling and by correlation, which are left out, so the figures for any edge that is made of them are only a rough guide.", "The remaining notes are on the crystal's structure and ground state.", "A partly filled 5f shell has several states in r²SCAN, and a calculation can end in one that is up to 0.1 eV per atom above the lowest, with another gap and another ranking of the magnetic orders.", "r²SCAN puts the filled 5f levels of plutonium too high and the empty ones too low, so the real gap may be much wider than r²SCAN's, as it was by 1.5 to 2 eV in our tests of three dioxides.", "With spin–orbit coupling a gap in r²SCAN is usually too narrow, so it needn't be nearer the real one than the gap without.", "r²SCAN can choose the wrong magnetic order, or give one to a crystal that really has none."], "caution": "Some of these results are doubtful; see the notes after them.", "structure": {"cell": {"a": 7.373, "c": 18.639}, "sites": [["K", "3a", 0, 0, 0], ["K", "9e", 0.5, 0, 0], ["La", "9d", 0.5, 0, 0.5], ["Pu", "3b", 0, 0, 0.5], ["O", "6c", 0, 0, 0.2311], ["O", "18h", 0.1634, 0.8366, 0.5641]], "relaxed_in": "r²SCAN", "starting_structure": "a calculated one from the Alexandria database"}, "values": {"electron_mass_mₑ": 8.0, "electron_masses_by_direction_mₑ": {"in the ab plane": 5.9, "along c": 29}, "electron_density_of_states_mass_mₑ": 6.9, "effective_density_of_conduction_states_at_300_K_per_cm3": 4.6e+20, "distance_to_the_next_conduction_band_of_its_spin_eV": 0.16, "distance_to_the_conduction_bottom_of_the_other_spin_eV": 0.29, "hole_mass_mₑ": "over 50", "hole_masses_by_direction_mₑ": {"in the ab plane": 44, "along c": "over 50"}, "hole_density_of_states_mass_mₑ": 9.6, "effective_density_of_valence_states_at_300_K_per_cm3": 7.5e+20, "distance_to_the_next_valence_band_of_its_spin_eV": 0.1, "distance_to_the_valence_top_of_the_other_spin_eV": 2.99}, "ground_state": {"method": "r²SCAN", "program": "dft", "energy_above_hull_meV_per_atom": 2, "magnetic_order": "ferromagnetic", "kind_of_order_is_decided_in_this_method": false}, "notes_on_the_results": {"notes": ["Holes: 44.3 mₑ in the ab plane and 150 along c, with a harmonic mean of 58. Their density-of-states mass, that of one band with both spins which would hold as many carriers as all their valleys do, is 9.61 mₑ. At the edge's own wavevector, the next band of its spin lies 0.10 eV lower. Among the states within 0.1 eV of the edge, that vertical distance is no smaller. The other spin's edge lies about 2.99 eV lower.", "The gap of these bands, 1.02 eV, is well under HSE06's, 2.60, so their edges may be other states than the real ones, or have other shapes.", "The remaining notes are on the crystal's structure and ground state.", "The ground state's moments on plutonium are the spins alone, without the orbital moments that spin–orbit coupling brings. The real moments on plutonium, and their order, may be quite different, or they may vanish.", "The magnetic order is undecided, since the lowest states are too close to rank with confidence. The spins lie 7.4 Å or more apart and hardly couple, so they would be paramagnetic at all but the lowest temperatures."], "on_the_method": {"known_error": "We have no test on magnets or on bands as narrow as its electrons' and holes', whose masses depend strongly on the functional, and whose real carriers often hop as small polarons."}}, "run_times": {"this_property": ["r²SCAN single point with band energies, 5 runs (16 atoms, 5×5×5 k-mesh, spin-polarised): from 65 s (bands at 19 k-points) to 2.1 min (bands at 294 k-points) on 16 vCPUs (Intel Xeon), summing to 7.9 min.", "BoltzTraP2, band interpolation and Boltzmann transport (16 atoms, 12 bands, 331 irreducible k-points): 5 s on 4 vCPUs (AMD EPYC).", "Together these used 2.1 vCPU-hours."]}}